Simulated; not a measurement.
{"formula": "EuHgBr2", "space_group": "R-3m", "property": "relaxed structure and formation energy", "method": {"name": "r²SCAN+rVV10", "program": "our DFT code"}, "notes": ["The values with spin–orbit coupling rest on a further run, with no atom moved and the spins started along c. All the others leave it out. In our tests on six compounds, our DFT code and VASP differed by 0.01 eV per atom on average in the coupling's effect on the formation energy.", "The hull is built from a list of measured and predicted phases of these elements, in the same method. Most of those were relaxed by a learned potential and then loosely by DFT, which in a few left the potential's cell as it was.", "Our list of phases has no other structure of this formula, so none was compared.", "r²SCAN can make the volume of a compound of divalent Eu 5% too small.", "With spin–orbit coupling a gap in r²SCAN+rVV10 is usually too narrow, so it needn't be nearer the real one than the gap without.", "r²SCAN+rVV10 can choose the wrong magnetic order, or give one to a crystal that really has none."], "caution": "Some of these results are doubtful; see the notes after them.", "structure": {"cell": {"a": 4.382, "c": 26.883}, "sites": [["Eu", "3a", 0, 0, 0], ["Hg", "3b", 0, 0, 0.5], ["Br", "6c", 0, 0, 0.273]], "relaxed_in": "r²SCAN+rVV10", "before_relaxation": {"source": "a calculated one from the Alexandria database", "space_group": "R-3m", "cell": {"a": 4.478, "c": 29.974}, "sites": [["Eu", "3a", 0, 0, 0], ["Hg", "3b", 0, 0, 0.5], ["Br", "6c", 0, 0, 0.28]]}}, "values": {"formation_energy_eV_per_atom": -1.593, "energy_above_hull_meV_per_atom": 154, "cohesive_energy_eV_per_atom": 3.12, "band_gap_eV": 1.15, "gap_is_direct": false, "least_direct_gap_eV": 1.2, "density_g_per_cm3": 5.71, "volume_Å3_per_atom": 37.25, "magnetic_order": "ferromagnetic", "kind_of_order_is_decided_in_this_method": false, "net_moment_μB_per_formula_unit": 7.0, "formation_energy_with_spin_orbit_eV_per_atom": -1.564, "band_gap_with_spin_orbit_eV": 0.91, "dimensions_of_bonding": 3, "is_polar": false, "nearest_neighbours_Å": {"Eu–Br": 3.0, "Hg–Br": 3.82}, "neighbours": {"Eu": "6 Br at 3.00 Å [EuBr₆ octahedron, angles 86 to 94°]", "Hg": "6 Br at 3.82 Å", "Br": "3 Eu at 3.00 Å and 3 Hg at 3.82 Å"}, "lowest_mixture_of_other_formulas": [{"formula": "EuBr2", "space_group": "P4/n", "share_of_atoms": 0.75, "formation_energy_eV_per_atom": -2.329, "structure_is_from": "the Materials Project"}, {"formula": "Hg", "share_of_atoms": 0.25}], "energy_above_that_mixture_meV_per_atom": 154}, "notes_on_the_results": {"notes": ["DFT reaches this structure both by itself and after a learned potential has taken the relaxation's first steps. No distortion of lower symmetry was looked for, except any that an order of spins or orbitals brings, so the crystal may be unstable against one.", "Through its 6 Br, Eu shares edges with 6 Eu and 6 Hg, and corners with 6 Hg. Through its 6 Br, Hg shares edges with 6 Eu and 6 Hg, and corners with 6 Eu.", "The crystal's strongest bonds, judged by their lengths, formed layers before its relaxation, and now form a three-dimensional network. A bond that joins them, Hg–Br, has shortened from 4.27 to 3.82 Å.", "The formation energy is relative to distorted bcc Eu (antiferromagnetic in r²SCAN+rVV10), solid Hg and solid Br₂.", "The magnetic order is undecided, since the lowest states are too close to rank with confidence.", "The band gap is indirect, from the zone-boundary point k = (0, 0, 1.5) to the zone-boundary point k = (0.5, 0, 0.5). Both edges of the gap belong to the majority spin. The least direct gap within one spin lies at the zone-boundary point k = (0.5, 0, 0.5). r²SCAN puts europium's filled 4f states too high, so the real gap may be much wider than r²SCAN's. Here k is in the reciprocal axes of the conventional cell."], "on_the_method": {"known_error": "On compounds with a large volume per atom in our tests, it missed measured formation enthalpies by 0.06 eV per atom and volumes by 1.7% on average. Its competing phases and elements may have used any of our builds. Put on one zero, their energies agreed within 0.13 meV per atom in nine of ten, but about one magnetic run in fifty ended in another state."}}, "run_times": {"relaxation_and_ground_state": ["The learned potential PET-OMat, first guess at the structure, which DFT may not use (4 atoms): 7 s on 4 vCPUs (AMD EPYC).", "Our DFT code, r²SCAN+rVV10 single point, 16 runs (spin-polarised): from 10 s (4 atoms, 49 k-points, light settings) to 29 s (8 atoms, 64 k-points, light settings) on 4 vCPUs (Intel Xeon), summing to 4.2 min.", "Our DFT code, r²SCAN+rVV10 single point (16 atoms, 64 k-points, spin-polarised, light settings): 17 s on 16 vCPUs (Intel Xeon).", "Our DFT code, r²SCAN+rVV10 relaxation, 4 runs (4 atoms, spin-polarised): from 12 s (64 k-points, 4 steps) to 55 s (50 k-points, 9 steps) on 4 vCPUs (Intel Xeon), summing to 1.7 min.", "Our DFT code, r²SCAN+rVV10 relaxation, 2 runs (spin-polarised, 3 steps): 6 s (4 atoms, 338 k-points) and 14 s (8 atoms, 169 k-points) on 16 vCPUs.", "Our DFT code, r²SCAN+rVV10 single point with band energies, 3 runs (4 atoms, spin-polarised): from 13 s (49 k-points, bands at 13 k-points) to 26 s (338 k-points, bands at 61 k-points) on 4 vCPUs (Intel Xeon), summing to 62 s.", "Our DFT code, r²SCAN+rVV10+SOC single point with band energies (4 atoms, 49 k-points, bands at 13 k-points): 22 s on 4 vCPUs (Intel Xeon).", "Our DFT code, r²SCAN+rVV10+SOC single point with band energies (4 atoms, 49 k-points, with a search for the band edges over many further k-points): 12 s on 16 vCPUs (Intel Xeon).", "Together these used 43 vCPU-minutes."]}}